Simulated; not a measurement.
{"formula": "C16H20Br4CdN6O8", "space_group": "P-1", "property": "Bader charges", "method": {"name": "r²SCAN+rVV10, with Bader's analysis of the density", "program": "our DFT code", "known_error": "In our tests on over 100 crystals, our DFT code's and VASP's mean charges of an element differed by 0.01 e in the median, and by about 0.3 e at most, in perchlorates, where our DFT code's match a calculation with all the electrons."}, "notes": ["Sites are numbered by element in the order of the structure's list, and are given only where an element's atoms differ by 0.05 e or more.", "A Bader charge is not an oxidation state: in a salt it's usually smaller, and in an alloy it also counts how the atoms share the space.", "Our own script averages the atoms' charges, and gives any maximum of the density on a bond between two like atoms of a non-metal or metalloid to those atoms.", "The remaining notes are on the crystal's structure and ground state.", "The gap in r²SCAN+rVV10 is typically 20 to 30% too narrow, by our tests."], "structure": {"cell": {"a": 8.553, "b": 9.072, "c": 9.118, "alpha": 74.34, "beta": 83.51, "gamma": 62.53}, "sites": [["Cd", "1a", 0, 0, 0], ["C", "2i", 0.1753, 0.7558, 0.3341], ["C", "2i", 0.1816, 0.2489, 0.8166], ["C", "2i", 0.2666, 0.1625, 0.0463], ["C", "2i", 0.3417, 0.6226, 0.4238], ["C", "2i", 0.3924, 0.4486, 0.446], ["C", "2i", 0.427, 0.4863, 0.9739], ["C", "2i", 0.4494, 0.673, 0.4794], ["C", "2i", 0.4711, 0.2974, 0.0202], ["O", "2i", 0.0355, 0.8152, 0.4062], ["O", "2i", 0.0467, 0.6856, 0.7101], ["O", "2i", 0.1538, 0.8806, 0.8026], ["O", "2i", 0.1945, 0.7939, 0.1928], ["N", "2i", 0.1662, 0.1504, 0.9531], ["N", "2i", 0.2846, 0.3202, 0.8209], ["N", "2i", 0.3376, 0.2636, 0.969], ["H", "2i", 0.0463, 0.7304, 0.5986], ["H", "2i", 0.1171, 0.8018, 0.7764], ["H", "2i", 0.1098, 0.9817, 0.7161], ["H", "2i", 0.1379, 0.5673, 0.732], ["H", "2i", 0.1168, 0.2675, 0.7135], ["H", "2i", 0.2888, 0.101, 0.1662], ["H", "2i", 0.3013, 0.5611, 0.023], ["H", "2i", 0.4122, 0.5317, 0.8499], ["H", "2i", 0.4046, 0.7758, 0.0302], ["H", "2i", 0.4826, 0.2472, 0.1435], ["Br", "2i", 0.2358, 0.3849, 0.3786], ["Br", "2i", 0.3754, 0.9094, 0.4529]], "relaxed_in": "r²SCAN+rVV10", "starting_structure": "a measured one from the Crystallography Open Database"}, "values": {"mean_charges_e": {"Cd": 1.38, "C": 0.54, "O": -1.26, "N": -0.98, "H": 0.3, "Br": -0.02}, "charges_of_unlike_sites_e": {"C1": 1.8, "C2": 1.06, "C3": 1.09, "C4": 0.05, "C5": -0.04, "C6": 0.03, "C7": -0.03, "C8": 0.33, "N1": -1.3, "N2": -0.76, "N3": -0.89, "H1": 0.63, "H2": 0.64, "H3": 0.62, "H4": 0.6, "H5": 0.16, "H6": 0.16, "H7": 0.03, "H8": 0.02, "H9": 0.1, "H10": 0.06}, "mean_basin_volumes_Å3": {"Cd": 14.9, "C": 8.4, "O": 17.5, "N": 13.5, "H": 4.3, "Br": 33.6}}, "ground_state": {"method": "r²SCAN+rVV10", "program": "our DFT code", "energy_above_hull_meV_per_atom": 267, "magnetic_order": "none"}, "notes_on_the_results": {"notes": ["The basins leave out 2% of the cell, where the density is under 0.001 electrons per bohr³."]}, "run_times": {"this_property": ["Our DFT code, r²SCAN+rVV10 single point with Bader charges (55 atoms, 64 k-points): 45 s on 16 vCPUs (AMD EPYC)."]}}